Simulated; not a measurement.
{"step": "PF2* → PF* + F*", "face": "Mo₅Si₃(110)", "about": "Part of a network of reactions for the thermal atomic layer deposition of Mo5Si3 on itself. The slab was cut from the crystal at rev-vdW-DF2's lattice (a = 9.661, c = 4.905 Å), and is 6.8 Å thick, with its lowest 39% of atoms held and Si outermost. In rev-vdW-DF2 it had the lowest surface energy of 18 endings of 3 low-index faces that aren't polar, each in its smallest cell, at chemical potentials midway between those of the film's equilibria with its two neighbouring solids. In rev-vdW-DF2's tests of this slab with Cl, CO and an adatom, a finer k-mesh than the energies' moved an energy of adsorption by up to 0.01 eV (0.7%), a wider cell (where the site was the same) by 0.010 eV (0.5%), and more held layers by 0.11 eV (5.8%), where the percentages are of those energies' mean size.", "method": "Plane-wave PAW DFT in our DFT code. rev-vdW-DF2 made the structures and vibrations, from starts that learned potentials proposed, and r²SCAN+rVV10, optB88-vdW and RPBE are single points on those structures. optB88-vdW is close kin to rev-vdW-DF2, so their agreement shows little, and RPBE has no dispersion, so it binds large fragments too weakly. A star marks what is adsorbed. Each fragment is alone in its cell on a clean face, where a film that grows is crowded and rough. Energies are electronic, with no zero-point energy unless they say so. The slab is Mo30Si24, with its lowest 21 atoms held, in a cell of 1.01 nm² by 22.5 Å, with a dipole correction. Its k-mesh is 2×2 shifted for structures and 3×3 for energies, which are extrapolated from a Gaussian smearing of 0.2 eV. Each energy had a search for lower electronic states. rev-vdW-DF2's also tested for a magnet, and the other methods have spin only where it found one. Wavenumbers are with the slab held still, so by the reduced mass the stretch of a bond to one of its atoms is too low, by up to about half where that atom is much the lighter. Reactants and products are each at their lowest found, and apart, from runs that aren't among those timed here. Atoms count as bonded within 1.22 times the sum of their covalent radii plus 0.1 Å, and hollows of different stacking aren't told apart.", "search": "The learned potential PET-MAD began 18 scans and 40 guesses with the bonds half made, and refined the lowest, which it also tried at 24 other places. Another learned potential climbed from 32 copies of the lowest tops. DFT tried 1 of the lowest paths, and a lower one may exist. Moves between sites and conformers are taken to be faster than the step. One calculator jumped between all these structures, which is the likely cause of any warning on its trajectory's energy.", "known_errors": ["Against 15 barriers of small molecules on Ru, Rh, Ir and NiAl, derived from measurements (three are those of functionals that match molecular beams, one of them RPBE), the mean absolute error was 0.41 eV (46% of the mean size) in rev-vdW-DF2, 0.50 (55%) in r²SCAN+rVV10, 0.35 (39%) in optB88-vdW and 0.16 (18%) in RPBE. On average rev-vdW-DF2 put the 7 from the gas 0.56 eV (77%) too low, the 5 splittings on the surface 0.29 eV (31%) too low and the 3 recombinations 0.28 eV (22%) too high. In rev-vdW-DF2, 29 differences between them of over 0.2 eV (0.87 on average) were 58% off, and 86% had the right sign. So rev-vdW-DF2 missed our pass mark (0.2 eV and 25%, with differences under 50% off and 85% right in sign). RPBE met it. Trends between faces are barely tested. No measured case had a halogen, a precursor or a large ligand, or was on Mo or a silicide.", "A random 162 steps were searched again on PET-MAD alone, about three times as hard and from another seed. In rev-vdW-DF2 its top was over 0.1 eV lower (about 14% of a typical barrier) in 24, and that much higher in 11. Only 10 of the lower ones were converged saddles that lead to the products, and those were at most 0.5 eV lower.", "As a test of the program alone, VASP made r²SCAN+rVV10 single points on the same structures for 1099 steps of smaller fragments without spin. Its barriers differed from our DFT code's by a mean 0.004 eV (0.6% of their mean size), and by at most 0.03."], "outcome": "The top is a saddle that was converged on DFT's forces, with a negative curvature along its mode. DFT relaxations from its two sides gave the structures before and after it. Those could stop at 0.05 eV/Å, so either may be a shelf and no true minimum.", "top_above_the_reactants_eV": {"rev-vdW-DF2": 0.81, "r²SCAN+rVV10": 0.93, "optB88-vdW": 0.82, "RPBE": 0.93, "range": "0.12 eV, 14% of their mean size (0.12 eV without RPBE)"}, "reaction_energy_eV": {"rev-vdW-DF2": -0.03, "r²SCAN+rVV10": 0.08, "optB88-vdW": -0.08, "RPBE": 0.0, "range": "0.16 eV, of values near zero (0.16 eV without RPBE)", "signs": "differ"}, "rates": {"about": "By transition-state theory, at kT/h over the highest in free energy of the top and the two sides, with no tunnelling, diffusion or count of equivalent paths. Where two fragments meet, a constant is per site, and is to be multiplied by both coverages. The adsorbate's atoms vibrate harmonically on a rigid slab, with imaginary modes and those under 50 cm⁻¹ raised to that, which understates the entropy of what is loosely bound.", "°C": [200, 300, 400], "forward": {"rev-vdW-DF2_zero_point_change_to_the_top_eV": -0.03, "rev-vdW-DF2_prefactor_over_the_top_at_300_°C_per_s": "3.0e+12", "log10_rate_constant_per_s": {"rev-vdW-DF2": [4.2, 5.7, 6.7], "r²SCAN+rVV10": [2.9, 4.6, 5.8], "optB88-vdW": [4.0, 5.5, 6.6], "RPBE": [2.9, 4.6, 5.8], "range": [1.3, 1.1, 0.9], "range_without_RPBE": [1.3, 1.1, 0.9]}}, "backward": {"rev-vdW-DF2_zero_point_change_to_the_top_eV": 0.01, "rev-vdW-DF2_prefactor_over_the_top_at_300_°C_per_s": "9.3e+11", "log10_rate_constant_per_s": {"rev-vdW-DF2": [3.0, 4.6, 5.6], "r²SCAN+rVV10": [2.9, 4.5, 5.6], "optB88-vdW": [2.3, 4.0, 5.2], "RPBE": [2.0, 3.7, 5.0], "range": [1.0, 0.9, 0.6], "range_without_RPBE": [0.7, 0.6, 0.4]}}}, "in_rev-vdW-DF2": {"apart": {"PF2*": "P to 2 Mo", "F*": "F to 1 Si", "PF*": "P to 2 Mo"}, "along_the_path": {"before": {"eV_against_the_top_on_the_structures_mesh": -0.76, "parting_P2–F3_Å": 1.6, "bonded": "P to 2 Mo"}, "top": {"eV_against_the_top_on_the_structures_mesh": 0.0, "parting_P2–F3_Å": 1.96, "bonded": "P to 2 Mo and 1 Si; F to 1 Si"}, "after": {"eV_against_the_top_on_the_structures_mesh": -0.39, "parting_P2–F3_Å": 3.16, "bonded": "P to 2 Mo and 1 Si; F to 1 Si"}}, "at_the_top": {"bonds_to_the_slab_Å": {"P2–Mo(s)": [2.3, 2.3], "P2–Si(s)": [2.87], "F3–Si(s)": [1.9]}, "own_bonds_Å": {"F1–P2": 1.59, "P2–F3": 1.96}, "bader_charge_e": -0.86, "bader_charges_e": {"F1": -0.78, "P2": 0.73, "F3": -0.81}, "work_function_eV": {"clean": 4.92, "with_it": 5.04}, "d_band_centre_of_the_bonded_atoms_when_clean_eV": -0.32, "largest_move_of_a_slab_atom_Å": 0.19, "wavenumbers_cm-1": "189i 115 116 165 220 298 357 408 818", "structure_Å": "F1 0.00 0.00 2.48; P2 0.09 -0.08 0.89; F3 1.52 -1.41 1.05; Si(s) 1.77 -1.65 -0.82; Mo(s) 0.80 1.21 -0.87; Mo(s) -1.15 -0.89 -0.87"}}, "run_times": ["a search for a fragment's poses with the learned potential PET-MAD (57 atoms): 323 s on 16 vCPUs (AMD EPYC).", "a search for a step's saddles with the learned potential PET-MAD (57 atoms): 208 s on 16 vCPUs (Intel Xeon).", "rev-vdW-DF2 search for a saddle and its ends in our DFT code, with the learned potential PET-MAD choosing the steps (57 atoms): 415 s on 16 vCPUs (Intel Xeon).", "rev-vdW-DF2 relaxation of a slab in our DFT code (54 atoms): 20 s on 16 vCPUs (AMD EPYC).", "rev-vdW-DF2 single point on a slab in our DFT code, with a search for lower electronic states, 3 runs (54 to 57 atoms): 14 to 156 s each on 16 vCPUs (AMD EPYC, Intel Xeon).", "r²SCAN+rVV10 single point on a slab in our DFT code, with a search for lower electronic states, 2 runs (54 to 57 atoms): 79 to 105 s each on 16 vCPUs (Intel Xeon).", "optB88-vdW single point on a slab in our DFT code, with a search for lower electronic states, 2 runs (54 to 57 atoms): 19 to 40 s each on 16 vCPUs (AMD EPYC).", "RPBE single point on a slab in our DFT code, with a search for lower electronic states, 2 runs (54 to 57 atoms): 16 to 32 s each on 16 vCPUs (AMD EPYC).", "searches for saddles and their ends with a learned potential, and not DFT (57 atoms): 26 s on one shared H100.", "rev-vdW-DF2 force constants of an adsorbate by finite differences in our DFT code (57 atoms): 212 s on 16 vCPUs (AMD EPYC)."]}